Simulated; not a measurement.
{"film": "amorphous In–Ga–Zn oxide (In:Ga:Zn = 3:1:2)", "defect": "one added H", "method": "Plane-wave PAW DFT in VASP 6.6.1, with the potentials In_d, Ga_d_GW, Zn, O and H, at 450 eV, in a periodic amorphous cell of about 72 metal atoms, made self-consistent at the one k-point (¼, ¼, ¼). Each run begins with a rough one in PBEsol, which in a charged cell gives a BRMIX warning, as it starts from neutral atoms. Every run is a single point at a structure that r²SCAN relaxed in our DFT code, in a cell that a learned potential had quenched. A defect's structure is a minimum from a search about one site. It needn't be the lowest there, nor its charge the stable one. The cell has one defect for about 100 O, and a uniform background cancels any charge. Its O are matched to the perfect film's by the least movement, which also names any vacant site, and a distance from the defect is from the nearest of that site and its H. The O K edge is the absorption of X-rays by one O's 1s electron, in the dipole approximation, as the mean of three polarisations. The cell is made self-consistent, without spin, with a whole 1s electron or half of one taken from that O and from the cell, in the meta-GGA r²SCAN or LAK. With that density held, the empty levels are found at four special k-points. A line's energy is its level, plus the cost in total energy of the whole hole in the same functional, plus one constant for each method, which puts crystalline ZnO's highest peak at 537.6 eV, the median of seven published spectra, which span 1.1 eV. Lines are Gaussians, 1 eV wide at half height, and there are no vibrations or excitations of a second electron. Everything is for 528 to 548 eV. The edge is where the cross-section first reaches 0.25 Mb, the mean energy is weighted by it, and a peak is a maximum that stands out by 3% of the highest. An initial-state shift is the depth of r²SCAN's 1s level with no hole, less the mean in the perfect cell. For that, the levels of the half of the atoms that lie furthest from the defect are aligned with the perfect cell's. The O is the hydroxyl's, or at a vacancy the one within 4 Å whose level the vacancy changes most, up or down. It's compared with the O at the same site of the perfect film. A film's spectrum would be the mean over all its O. The initial-state shifts aren't corrected for the charged defect's periodic images or background. In, Ga and Zn count as bonded to O within 2.65, 2.35 and 2.5 Å, and to H within 2.45, 2.2 and 2.25, and H to O within 1.3.", "film's_making": "The film is modelled by 7 cubic, periodic and stoichiometric cells of 168 atoms, with no surface and no hydrogen of their own. A learned potential cooled each from a melt, at 10 K/ps from 1,900 to 700 K, at no pressure. 1 more of this film's cells was dropped for beginning to crystallise. r²SCAN relaxed the cells to zero pressure, though a cube keeps a shear stress of about 1 GPa, and aged them: it put a vacancy (neutral, and +2) or a proton at each O, or a hydride beside each metal atom, relaxed, undid that and relaxed again, and kept any form that was over 0.04 eV lower with no O–O or metal–metal bond. A wider search can still find lower ones. A sputtered or ALD film isn't made so, and its structure may differ.", "known_errors": "At three sites in r²SCAN with a whole hole, a 3×3×3 mesh in place of the four k-points changed the cross-section by 1% on average, and moved the edge and peaks by at most 0.1 eV, though a faint peak can come or go. No larger cell was tried, and no second code has repeated a spectrum.", "lab_check": "Six measured peaks of crystalline β-Ga₂O₃, In₂O₃ and Mg(OH)₂ were compared with our nearest ones. On the scale that we had fixed beforehand, from the highest peaks of ZnO and MgO, r²SCAN's with a whole hole were 1.0 eV off on average, or 30% of the peaks' spacing, which misses our bar of 15%. That matched different peaks of MgO, so after seeing the spectra we set the scale here on ZnO alone. On it the miss is 0.5 eV (15%) with a whole hole in either functional, which is no fresh test. Half a hole does as well on the oxides, but gives no separate first peak in the hydroxide. The heights weren't checked, and we found no measured spectrum of a film like these or of a defect.", "series": "O K edges: added H atoms in amorphous In–Ga–Zn oxide (In:Ga:Zn = 3:1:2)", "cell": {"name": "cell 1, site 120", "atoms_with_no_defect": "In36 Ga12 Zn24 O96", "side_Å": 12.97, "film's_density_g/cm³": 6.19}, "charge": "+1", "hydrogen_is": "a hydroxyl", "atoms_within_4_Å_of_the_defect_or_described_below,_by_their_numbers_in_this_cell,_xyz_in_Å": "H 168: 0.00 0.00 0.00; O 120: -0.76 0.15 -0.58; O 103: 1.50 1.41 0.94; Zn 51: -2.32 -0.31 0.61; O 124: -1.05 -0.40 2.21; In 34: 0.10 1.64 -1.92; Ga 40: 0.49 0.83 2.45; O 143: 2.01 0.85 -1.67; Ga 44: 2.83 0.51 0.00; In 28: -1.55 -1.64 -1.90; O 139: -1.89 -2.48 0.06; Zn 70: -0.08 -2.06 2.39; O 86: -0.88 2.26 2.16; O 115: 0.31 -1.97 -2.65; O 165: 1.35 -0.86 2.96; O 145: -0.86 0.32 -3.28; O 159: -0.43 3.35 -0.71; Zn 48: 1.29 3.36 0.44; O 116: -3.33 1.51 0.37; O 117: 3.48 -1.11 0.66; O 107: -3.34 -0.63 -1.59; In 25: -2.02 3.11 0.68; O 167: 0.74 -3.63 1.49", "about_this_form": ["The film doesn't go back once this defect is undone, so its changes include a lasting rearrangement."], "O": "atom 120", "is": "a hydroxyl's O", "neighbours_(and_how_many_O_each_metal_has)": "Zn at 2.01 Å (6 O), In at 2.18 Å (5 O), In at 2.36 Å (6 O); H at 0.967 Å", "from_the_defect_Å": 0.97, "in_the_perfect_film": "Zn at 1.96 Å (4 O), Zn at 2.05 Å (4 O), In at 2.11 Å (5 O), In at 2.31 Å (6 O)", "moved_from_there_Å": 1.21, "initial-state_shift_in_r²SCAN_eV": 0.77, "of_which_the_change_from_the_perfect_film_eV": 0.92, "absorption_in_the_perfect_film": {"cross-section_in_Mb_at_every_0.5_eV_from_528_eV": {"r²SCAN, whole hole": "0.00 0.00 0.00 0.00 0.01 0.03 0.09 0.21 0.43 0.66 0.69 0.72 0.82 0.90 0.91 0.84 0.75 0.67 0.69 0.72 0.72 0.68 0.60 0.57 0.61 0.63 0.58 0.46 0.37 0.35 0.36 0.34 0.33 0.36 0.37 0.38 0.38 0.40 0.41 0.40 0.36", "r²SCAN, half a hole": "0.00 0.00 0.00 0.01 0.03 0.07 0.14 0.29 0.48 0.57 0.63 0.74 0.82 0.91 1.00 1.00 0.90 0.83 0.81 0.82 0.83 0.81 0.79 0.77 0.81 0.82 0.73 0.57 0.48 0.46 0.41 0.38 0.41 0.44 0.44 0.44 0.45 0.46 0.46 0.43 0.41", "LAK, whole hole": "0.00 0.00 0.00 0.00 0.01 0.04 0.11 0.24 0.47 0.65 0.65 0.70 0.82 0.91 0.87 0.78 0.71 0.64 0.66 0.69 0.69 0.65 0.58 0.54 0.58 0.61 0.55 0.44 0.36 0.36 0.36 0.33 0.32 0.36 0.37 0.37 0.38 0.39 0.40 0.38 0.34"}, "peaks_in_eV_(and_Mb)": {"r²SCAN, whole hole": "534.8 (0.91), 537.8 (0.73), 540.4 (0.63), 547.1 (0.41)", "r²SCAN, half a hole": "535.2 (1.01), 540.3 (0.83), 546.8 (0.47)", "LAK, whole hole": "534.6 (0.91), 537.8 (0.69), 540.4 (0.61), 547.0 (0.40)"}, "edge_eV": {"r²SCAN, whole hole": 531.62, "r²SCAN, half a hole": 531.4, "LAK, whole hole": 531.53}, "mean_energy_eV": {"r²SCAN, whole hole": 538.55, "r²SCAN, half a hole": 538.72, "LAK, whole hole": 538.52}}, "absorption_with_the_defect": {"cross-section_in_Mb_at_every_0.5_eV_from_528_eV": {"r²SCAN, whole hole": "0.00 0.00 0.00 0.00 0.00 0.00 0.00 0.00 0.01 0.05 0.14 0.36 0.77 1.09 1.07 0.86 0.73 0.72 0.78 0.86 0.87 0.85 0.88 0.92 0.89 0.85 0.85 0.83 0.74 0.63 0.54 0.49 0.44 0.37 0.31 0.27 0.27 0.29 0.28 0.25 0.24", "r²SCAN, half a hole": "0.00 0.00 0.00 0.00 0.00 0.00 0.00 0.01 0.03 0.07 0.15 0.28 0.45 0.62 0.76 0.79 0.70 0.66 0.77 0.87 0.88 0.87 0.98 1.03 1.00 1.06 1.16 1.13 1.00 0.89 0.83 0.75 0.65 0.51 0.40 0.36 0.38 0.36 0.31 0.29 0.31", "LAK, whole hole": "0.00 0.00 0.00 0.00 0.00 0.00 0.00 0.00 0.02 0.06 0.16 0.42 0.87 1.10 1.00 0.80 0.70 0.70 0.75 0.83 0.85 0.84 0.84 0.89 0.90 0.84 0.80 0.78 0.72 0.61 0.52 0.47 0.44 0.38 0.32 0.27 0.26 0.28 0.28 0.25 0.24"}, "peaks_in_eV_(and_Mb)": {"r²SCAN, whole hole": "534.7 (1.13), 539.6 (0.93)", "r²SCAN, half a hole": "535.3 (0.80), 541.1 (1.17)", "LAK, whole hole": "534.5 (1.11), 539.8 (0.91)"}, "edge_eV": {"r²SCAN, whole hole": 533.3, "r²SCAN, half a hole": 533.39, "LAK, whole hole": 533.23}, "mean_energy_eV": {"r²SCAN, whole hole": 539.26, "r²SCAN, half a hole": 540.03, "LAK, whole hole": 539.22}}, "change_from_the_perfect_film_eV": {"edge": {"r²SCAN, whole hole": 1.69, "r²SCAN, half a hole": 1.99, "LAK, whole hole": 1.7}, "mean energy": {"r²SCAN, whole hole": 0.71, "r²SCAN, half a hole": 1.31, "LAK, whole hole": 0.71}}, "run_times": ["r²SCAN ground state, with core levels and field gradients, in VASP, 2 runs (168 to 169 atoms): 529 to 626 s each on 16 vCPUs (AMD EPYC).", "r²SCAN single point with a core hole, and its absorption at that density, in VASP, 2 runs (168 to 169 atoms): 1,312 to 2,153 s each on 16 vCPUs (AMD EPYC, Intel Xeon).", "r²SCAN single point with half a core hole, and its absorption at that density, in VASP, 2 runs (168 to 169 atoms): 2,099 to 3,528 s each on 16 vCPUs (AMD EPYC).", "LAK single point with a core hole, and its absorption at that density, in VASP, 2 runs (168 to 169 atoms): 1,518 to 2,312 s each on 16 vCPUs (Intel Xeon).", "LAK ground state, with core levels and field gradients, in VASP, 2 runs (168 to 169 atoms): 733 to 781 s each on 16 vCPUs (AMD EPYC, Intel Xeon)."]}